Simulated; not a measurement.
{"formula": "Ti2NiAl", "space_group": "I4/mmm", "property": "plasma frequency and Fermi velocity", "method": {"name": "r²SCAN", "program": "The DFT code and BoltzTraP2 26.3.1", "known_error": "In our tests on 28 metals, its plasma frequencies missed the measured ones by 13% in the median and were mostly too high, most of all in the magnets Fe and FeSn, at 1.7 and 2.6 times the measured."}, "notes": ["BoltzTraP2 interpolated the bands from 1972 irreducible k-points. The sums over the Fermi surface are at 300 K, without spin–orbit coupling. The plasma frequency is Drude's, unscreened. All electrons are taken to have one mean free path λ, which isn't calculated. Correlations that make electrons heavier are left out.", "These are the figures of the magnetic order that is given, and can change much with that order.", "The remaining notes are on the crystal's structure and ground state.", "r²SCAN can give a metal moments that are too large, or that the real one lacks, and can choose the wrong order."], "values": {"plasma_frequency_eV": 2.73, "rms_fermi_velocity_1e5_m_per_s": 2.41, "resistivity_times_mean_free_path_1e-16_ohm_m2": 17.3, "lowest_plasma_frequency_eV": 1.98, "highest_plasma_frequency_eV": 3.03, "resistivity_times_mean_free_path_along_best_axis_1e-16_ohm_m2": 14.4, "resistivity_times_mean_free_path_along_worst_axis_1e-16_ohm_m2": 29.6}, "structure": {"cell": {"a": 4.165, "c": 13.441}, "sites": [["Ti", "4c", 0, 0.5, 0], ["Ti", "4e", 0, 0, 0.1396], ["Ni", "4d", 0, 0.5, 0.25], ["Al", "4e", 0, 0, 0.3548]], "relaxed_in": "r²SCAN", "starting_structure": "a calculated one from the Alexandria database"}, "ground_state": {"method": "r²SCAN", "program": "dft", "energy_above_hull_meV_per_atom": 24, "magnetic_order": "antiferromagnetic"}, "notes_on_the_results": {"notes": ["The plasma frequency is 3.03 eV in the ab plane and 1.98 along c, with a root mean square of 2.73. On their own k-mesh, these sums have 0.71 states per eV and atom at the Fermi level.", "The resistivity times λ is 14.4 × 10⁻¹⁶ Ω m² in the ab plane and 29.6 along c, with a harmonic mean of 17.3."]}, "run_times": {"this_property": ["r²SCAN single point with band energies, 10 runs (8 atoms, 800 k-points, spin-polarised): from 18 s (bands at 147 k-points) to 29 s (bands at 320 k-points) on 16 vCPUs (AMD EPYC), summing to 3.8 min.", "BoltzTraP2, band interpolation and Boltzmann transport, 4 runs (8 atoms): from 5 s (12 bands, 147 irreducible k-points) to 22 s (14 bands, 1,972 irreducible k-points) on 4 vCPUs (Intel Xeon), summing to 42 s.", "Together these used 64 vCPU-minutes."]}}